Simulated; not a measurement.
{"formula": "BaRh2Ge2", "space_group": "I4/mmm", "property": "Bader charges", "method": {"name": "r²SCAN, with Bader's analysis of the density", "program": "our DFT code", "known_error": "In our tests on over 100 crystals, our DFT code's and VASP's mean charges of an element differed by 0.01 e in the median, and by about 0.3 e at most, in perchlorates, where our DFT code's match a calculation with all the electrons."}, "notes": ["A Bader charge is not an oxidation state: in a salt it's usually smaller, and in an alloy it also counts how the atoms share the space.", "Our own script averages the atoms' charges, and gives any maximum of the density on a bond between two like atoms of a non-metal or metalloid to those atoms.", "Electrons between the atoms, as in an electride, count as an atom's unless the density has a maximum there."], "caution": "The crystal's structure or ground state is in some doubt; see the notes after the results.", "values": {"mean_charges_e": {"Ba": 1.31, "Rh": -0.56, "Ge": -0.1}, "mean_basin_volumes_Å3": {"Ba": 26.3, "Rh": 19.9, "Ge": 20.5}}, "structure": {"cell": {"a": 4.186, "c": 12.217}, "sites": [["Ba", "2a", 0, 0, 0], ["Rh", "4d", 0, 0.5, 0.25], ["Ge", "4e", 0, 0, 0.3513]], "relaxed_in": "r²SCAN", "starting_structure": "a calculated one from the Materials Project"}, "ground_state": {"method": "r²SCAN", "program": "our DFT code", "energy_above_hull_meV_per_atom": 0, "magnetic_order": "none"}, "notes_on_the_results": {"notes": ["The remaining notes are on the crystal's structure and ground state.", "Learned potentials relaxed some other structures of this formula and put them higher, and DFT didn't calculate them, so one may still be lower."]}, "run_times": {"this_property": ["Our DFT code, r²SCAN single point with Bader charges (5 atoms, 800 k-points): 12 s on 4 vCPUs (AMD EPYC)."]}}